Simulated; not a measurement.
{"what": "The least recoil energy that knocks AsCl off a surface, as in sputtering and in the ion step of plasma atomic layer etching", "surface": "bare GaAs(110), then modified (added Cl: 12 in the cell, or 8.9 per nm²)", "kick": "It's given to the group AsCl, led by its As, along the outward normal. All its atoms get the same velocity, whereas a real collision usually hits one. Of a recoil of the As alone, only 68% would be the motion of the group as a whole, so its threshold could be quite different.", "series": "Other records change the material, its ending, the modifier, its coverage, the kicked atoms or the angle.", "method": "Born–Oppenheimer molecular dynamics in plane-wave PAW DFT, with r²SCAN in VASP, a cutoff of 400 eV and no dipole correction. It has a shifted 2×2 mesh, Gaussian smearing of 0.08 eV, whose free energy it follows, and the PAW files As, Cl and Ga_d.", "search": "The kicked atoms are given one common velocity, and the rest start still, at 0 K. Velocity Verlet moves them on VASP's forces, with no thermostat and a time step that keeps each move under about 0.1 Å. As bonds stretch, the electrons are solved again from spin-polarised starts, and a lower state is taken. A trial near the threshold then goes back to about where that state became the lower. The energy that it still gains is added to the outward motion of the kicked atoms and their ligands. A trial ends once the leading atom has turned back, or has come clear, with whatever it carries, by 2.5 Å more than the covalent radii's sum and at least 4 Å, or by 0.8 Å less once it's over the whole slab and pulled by under 0.2 eV/Å. One that does neither in 1.6 ps or 700 steps, or that nears the slab's next image, counts as not leaving. One that is clear counts as leaving if it has energy to spare. That is its kinetic energy along the normal, less the binding that remains and the numerical drift of the total energy, of which a hot molecule, or one with atoms that weren't kicked, is charged only its rise's share. The binding comes from the slab and the fragment calculated apart, each neutral and as it stands. Kicks are tried until one that takes it off and one that doesn't lie within 6%. That assumes that a stronger kick never does less, which can fail where the atom runs into others or can take them with it. Where that seemed likely, a weaker kick was tried too.", "limits": "This is one site and one direction, and counts only the first flight. What leaves is taken to be neutral, and the electrons stay in their lowest state that was found. Their total spin is free to change, which a real flight may be too quick for, and would then cost more. There are no vibrations, which would spread the threshold, and no spin–orbit coupling, which would lower it for a heavy open-shell atom. It isn't the ion energy at which sputtering begins, since an ion passes on only part of its energy, and that has to be turned outwards.", "check_against_measurements": "Three thresholds in r²SCAN were checked against electron-beam damage. A threshold's largest part is the energy to free an atom, which was checked by 24 elements' cohesive energies, without zero-point or spin–orbit terms. In r²SCAN those are a mean of 0.36 eV (6%) off, and the differences between elements 0.51 eV (25%), of which 94% have the right sign. The three thresholds meet the marks that were set beforehand, and those differences miss theirs, of 20%. Neither check has a surface of this sort, so it's unchecked.", "slab": "Ga₃₀As₃₀Cl₁₂, over 135 Å². The slab was cut from the bulk crystal, with 5 atomic layers and a bare, relaxed back. The lowest 2 are held. The modified layer is the lowest, in r²SCAN+rVV10 in our DFT code, of those that learned potentials proposed after 14,974 trial structures. A plasma leaves a layer that is less ordered, and often thicker. Its lattice is r²SCAN+rVV10's, from our DFT code. Its free atoms were relaxed in r²SCAN in VASP, to a largest force of 0.03 eV/Å.", "threshold_in_r²SCAN": {"eV": 6.54, "between_eV": [6.403, 6.68], "found": "as the middle of those two kicks, to within 2.1%", "the_As_leaves_just_above_it_as": "AsCl", "ratio_to_the_frozen_removal_energy": 2.2}, "the_kicked_atoms": {"about": "In r²SCAN, before the kick. Bonds are judged by distance, up to 1.25 times the covalent radii's sum, but none is counted between a compound's cations, and only one for an H on a non-metal. Bader's charges scatter by about 0.1 e between like atoms.", "kicked_mass_Da": 110.4, "depth_of_the_As_under_the_highest_atom_Å": 2.19, "bonds_to_the_rest_Å": {"As–As": [2.46, 2.48]}, "bonds_within_the_group_Å": {"As–Cl": [2.19]}, "in_the_way": "Going straight, a kicked As would pass 2.05 Å from As 39. They're 2.48 Å apart at rest, and their covalent radii sum to 2.38. So it probably has to squeeze past, and the threshold may not be a measure of its bonds alone.", "Bader_charges_e": {"the_kicked_As": 0.51, "the_whole_group": 0.06, "mean_of_the_atoms_that_hold_it": {"As": 0.14}}, "the_slab's_gap_on_these_k_points_eV": 1.89}, "frozen_removal_energy": {"about": "The energy to take the kicked atoms far away with every atom frozen, theirs and the slab's, as single points on the r²SCAN structure. The slab and the free atoms are each neutral, and each the lowest that a few starting spins led to. The other methods start from r²SCAN's electronic states, and only rVV10 has long-range dispersion. Nothing relaxes, so it's more than a desorption energy.", "eV": {"r²SCAN": 2.97, "r²SCAN+rVV10": 3.2, "PBEsol": 3.3, "RPBE": 2.48, "HSE06": 2.93}, "the_methods": "agree that it costs energy", "spread_eV": 0.82, "spread_%_of_r²SCAN's": 27.6, "moments_in_r²SCAN_μB": {"free AsCl": 2, "the slab that is left": 0.0}}, "trials_in_r²SCAN": [{"kick_eV": 4.461, "outcome": "the As turned back", "after_fs": 745, "steps_calculated": 178, "highest_rise_of_the_group's_centre_Å": 4.68, "drift_of_the_total_energy_%_of_the_kick": 4.1}, {"kick_eV": 5.576, "outcome": "the As turned back", "after_fs": 718, "steps_calculated": 176, "highest_rise_of_the_group's_centre_Å": 5.14, "drift_of_the_total_energy_%_of_the_kick": 4.7}, {"kick_eV": 5.883, "outcome": "the As turned back", "after_fs": 735, "steps_calculated": 181, "highest_rise_of_the_group's_centre_Å": 5.22, "gained_by_changes_of_spin_state_eV": 0.03, "drift_of_the_total_energy_%_of_the_kick": 5.7}, {"kick_eV": 6.403, "outcome": "the As turned back", "after_fs": 464, "steps_calculated": 130, "highest_rise_of_the_group's_centre_Å": 5.94, "gained_by_changes_of_spin_state_eV": 0.02, "drift_of_the_total_energy_%_of_the_kick": 2.2}, {"kick_eV": 6.68, "outcome": "AsCl leaves", "after_fs": 242, "steps_calculated": 100, "highest_rise_of_the_group's_centre_Å": 5.41, "kinetic_energy_along_the_normal_eV": 1.93, "binding_that_remains_eV": 0.07, "spare_eV": 1.8, "gained_by_changes_of_spin_state_eV": 0.05, "drift_of_the_total_energy_%_of_the_kick": 1.4}, {"kick_eV": 6.97, "outcome": "AsCl leaves", "after_fs": 222, "steps_calculated": 83, "highest_rise_of_the_group's_centre_Å": 5.24, "kinetic_energy_along_the_normal_eV": 2.24, "binding_that_remains_eV": 0.07, "spare_eV": 2.11, "gained_by_changes_of_spin_state_eV": 0.04, "drift_of_the_total_energy_%_of_the_kick": 1.3}], "the_slowest_flight_that_left": {"about": "In r²SCAN, after the kick of 6.68 eV. The rise, the kinetic energy and the pull are along the normal, for the centre of mass of the kicked atoms with any ligands that hung on them, less any that have broken away. Their moment is that within the PAW spheres, which hold only part of it.", "columns": ["fs", "rise_Å", "kinetic_energy_eV", "the_cell's_potential_energy_eV", "pull_back_eV_per_Å", "moment_μB"], "rows": [[15.65, 0.53, 6.1, 0.5, 2.1, 0.0], [30.97, 1.0, 5.02, 0.89, 2.13, 0.0], [50.87, 1.56, 4.0, 1.31, 1.61, 0.0], [69.29, 2.02, 3.3, 2.09, 1.44, 0.0], [91.0, 2.52, 2.61, 2.62, 1.37, 0.0], [116.99, 3.05, 2.18, 2.92, 0.57, 0.0], [141.36, 3.52, 2.15, 3.11, 0.01, 0.86], [169.89, 4.07, 2.09, 3.5, 0.17, 0.88], [193.51, 4.51, 2.01, 3.57, 0.14, 0.92], [221.64, 5.04, 1.96, 3.69, 0.09, 0.94]], "hardest_pull_eV_per_Å": 2.33, "at_a_rise_of_Å": 0.77, "as_AsCl_comes_clear": {"angle_from_the_normal_deg": 24, "kinetic_energy_of_its_sideways_motion_eV": 0.37, "kinetic_energy_of_its_rotation_and_vibration_eV": 0.25, "kinetic_energy_of_the_slab_eV": 0.43, "largest_move_of_an_atom_of_the_slab_Å": 1.7}}, "tests_of_the_method": {"The frozen removal energy in r²SCAN on a Γ-centred 3×3 mesh": {"eV": 2.97, "difference_eV": 0.0, "difference_%": 0.0}}, "structure": {"about": "In Å, with atoms counted from 0.", "cell": [[11.98, 0.0, 0.0], [0.0, 11.295, 0.0], [0.0, 0.0, 27.0]], "symbols": ["Ga", "Ga", "Ga", "Ga", "Ga", "Ga", "As", "As", "As", "As", "As", "As", "Ga", "Ga", "Ga", "Ga", "Ga", "Ga", "As", "As", "As", "As", "As", "As", "Ga", "Ga", "Ga", "As", "As", "As", "Ga", "Ga", "Ga", "As", "As", "As", "Ga", "Ga", "As", "As", "Ga", "Ga", "Ga", "As", "As", "As", "Ga", "Ga", "Ga", "As", "As", "As", "Ga", "Ga", "As", "As", "Cl", "Cl", "Cl", "Cl", "Cl", "As", "Cl", "Cl", "Ga", "As", "Cl", "Ga", "Cl", "Cl", "Cl", "Cl"], "positions": [[7.987, 0.396, 2.671], [7.987, 6.044, 2.671], [0.0, 0.397, 2.671], [0.0, 6.044, 2.671], [3.993, 0.396, 2.671], [3.993, 6.044, 2.671], [9.984, 1.584, 2.0], [9.984, 7.231, 2.0], [1.997, 1.584, 2.0], [1.997, 7.231, 2.0], [5.99, 1.583, 2.001], [5.99, 7.231, 2.0], [9.984, 2.787, 4.159], [9.984, 8.434, 4.158], [1.996, 2.787, 4.159], [1.997, 8.434, 4.158], [5.99, 2.787, 4.159], [5.99, 8.434, 4.159], [0.0, 4.211, 4.239], [0.0, 9.858, 4.238], [3.993, 4.21, 4.238], [3.994, 9.858, 4.238], [7.987, 4.21, 4.238], [7.987, 9.858, 4.238], [0.005, 5.475, 6.387], [3.989, 5.645, 6.249], [7.994, 5.651, 6.241], [1.963, 7.017, 6.203], [5.993, 7.061, 6.215], [10.026, 7.013, 6.196], [1.889, 8.587, 8.061], [5.996, 8.492, 8.184], [10.098, 8.572, 8.059], [3.992, 9.88, 8.196], [8.014, 9.884, 8.213], [-0.001, 10.006, 8.558], [4.281, 0.173, 10.002], [7.876, 0.191, 10.049], [6.05, 1.705, 10.5], [-3.208, -0.671, 14.303], [0.0, -0.122, 6.371], [4.001, 0.019, 6.223], [7.977, 0.015, 6.23], [1.97, 1.385, 6.218], [5.989, 1.452, 6.233], [10.01, 1.38, 6.203], [1.895, 2.905, 8.126], [6.002, 2.791, 8.307], [10.09, 2.924, 8.086], [3.98, 4.209, 8.233], [8.0, 4.227, 8.223], [0.002, 4.341, 8.587], [3.982, -5.551, 10.099], [-6.077, -2.701, 12.196], [5.982, -4.164, 10.235], [7.896, -1.257, 12.116], [2.152, -4.151, 10.015], [2.287, 1.389, 10.058], [3.641, -6.604, 12.068], [9.834, -4.195, 9.972], [9.823, 1.461, 10.019], [10.811, -0.435, 12.917], [12.313, -0.741, 14.487], [4.051, -1.259, 11.916], [7.975, -5.627, 10.175], [-2.301, -2.61, 13.085], [-6.429, -3.601, 14.096], [1.504, 4.824, 13.328], [1.078, 6.918, 13.412], [0.164, 3.641, 12.147], [14.209, 3.904, 15.107], [8.312, -6.538, 12.092]], "held_atoms": [0, 1, 2, 3, 4, 5, 6, 7, 8, 9, 10, 11, 12, 13, 14, 15, 16, 17, 18, 19, 20, 21, 22, 23], "kicked_atoms": [61, 62], "direction_of_the_kick": [0, 0, 1], "moves_of_over_0.2_Å_by_the_end_of_the_trial_at_6.68_eV": {"Ga 37": [0.02, 0.08, 0.2], "As 39": [-0.81, -0.6, 1.0], "Ga 53": [0.52, -0.02, 0.03], "As 55": [0.5, 0.12, 0.71], "As 61": [0.09, -0.31, 5.51], "Cl 62": [-3.09, -0.77, 5.21], "Cl 63": [0.36, 0.01, 0.01], "As 65": [0.31, 0.78, 1.47]}}, "run_times": ["r²SCAN relaxation in VASP (72 atoms): 1,695 s on 32 vCPUs (AMD EPYC).", "single point in VASP (r²SCAN), 6 runs (70 to 72 atoms): 182 to 2,281 s each on 32 vCPUs (AMD EPYC, Intel Xeon).", "single points of a free atom or molecule in VASP, in several spin states (r²SCAN), 3 runs (2 atoms): 79 to 150 s each on 16 vCPUs (AMD EPYC).", "a leg of a r²SCAN trajectory in VASP, 38 runs (72 atoms): 866 to 9,842 s each on 32 vCPUs (AMD EPYC, Intel Xeon).", "single points in VASP (r²SCAN, r²SCAN+rVV10, PBEsol, RPBE), 2 runs (70 to 72 atoms): 364 to 1,523 s each on 32 vCPUs (AMD EPYC, Intel Xeon).", "single points of a free atom or molecule in VASP, in several spin states (r²SCAN, r²SCAN+rVV10, PBEsol, RPBE) (2 atoms): 161 s on 16 vCPUs (AMD EPYC).", "r²SCAN single point in VASP, with Bader's charges by critic2 (72 atoms): 358 s on 32 vCPUs (AMD EPYC).", "single points in VASP (r²SCAN, HSE06), 2 runs (70 to 72 atoms): 3,392 to 9,720 s each on 32 vCPUs (AMD EPYC, Intel Xeon).", "single points of a free atom or molecule in VASP, in several spin states (r²SCAN, HSE06) (2 atoms): 128 s on 16 vCPUs (AMD EPYC)."]}